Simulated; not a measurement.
{"formula": "KAlSiO4", "space_group": "P31c", "property": "electric field gradients and quadrupole couplings", "method": {"name": "r²SCAN", "program": "dft", "known_error": "In our tests on 74 crystals, 83 quadrupole couplings of various elements lay typically 10% from the measured ones, and within 25% four times in five, though small ones can be far off."}, "notes": ["The gradients are for atoms at rest. Vzz is the tensor's principal value of largest size. A coupling is the size of eQVzz/h, for the isotope's tabulated quadrupole moment Q (Stone, IAEA, INDC(NDS)-0833, 2021). A site's number counts its element's sites in the structure's order.", "The remaining notes are on the crystal's structure and ground state.", "The gap in r²SCAN is typically 20 to 30% too narrow, by our tests."], "values": {"sites": {"K": {"Vzz_1e21_V_per_m2": -1.18, "asymmetry": 0.0, "isotope": "39K", "quadrupole_coupling_size_MHz": 1.72, "highest_NQR_line_MHz": 0.86}, "Al": {"Vzz_1e21_V_per_m2": 0.41, "asymmetry": 0.0, "Vzz_axis": "along c (towards a neighbouring O)", "isotope": "27Al", "quadrupole_coupling_size_MHz": 1.44, "highest_NQR_line_MHz": 0.433}, "Si": {"Vzz_1e21_V_per_m2": 0.4, "asymmetry": 0.0}, "O1": {"Vzz_1e21_V_per_m2": 6.63, "asymmetry": 0.0, "isotope": "17O", "quadrupole_coupling_size_MHz": 4.11, "highest_NQR_line_MHz": 1.23}, "O2": {"Vzz_1e21_V_per_m2": 6.03, "asymmetry": 0.22, "isotope": "17O", "quadrupole_coupling_size_MHz": 3.73, "highest_NQR_line_MHz": 1.11}}}, "structure": {"cell": {"a": 5.147, "c": 8.774}, "sites": [["K", "2a", 0, 0, 0], ["Al", "2b", "1/3", "2/3", 0.1929], ["Si", "2b", "1/3", "2/3", 0.8107], ["O", "2b", "1/3", "2/3", 0.9951], ["O", "6c", 0.0149, 0.3909, 0.7526]], "relaxed_in": "r²SCAN", "starting_structure": "a measured one from the Crystallography Open Database"}, "ground_state": {"method": "r²SCAN", "program": "dft", "energy_above_hull_meV_per_atom": 0, "magnetic_order": "none"}, "notes_on_the_results": {"notes": ["By Löwdin's projections, Al's p orbital along the axis of Vzz holds 0.41 electrons, and the two across it 0.41 each on average. These counts move charge from anions to cations, so they compare only between sites with like neighbours, and to about 0.03 electron. In our tests an imbalance of under 0.2 electron followed the gradient poorly."]}, "run_times": {"this_property": ["r²SCAN single point with electric field gradients (14 atoms, 245 k-points): 15 s on 4 vCPUs (AMD EPYC).", "r²SCAN single point (14 atoms, 245 k-points): 12 s on 4 vCPUs (AMD EPYC).", "Together these used 1.8 vCPU-minutes."]}}